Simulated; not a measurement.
{"formula": "BiInS3", "space_group": "Ama2", "property": "lattice thermal conductivity", "of": {"temperature_K": 300}, "method": {"name": "harmonic phonons by finite displacements in r²SCAN+rVV10", "program": "Our DFT code for the forces and phonopy 4.13 for the interpolation, with our own scripts for the force constants and sums", "known_error": "In our tests of r²SCAN, 11 of 136 crystals with a measured structure had an imaginary mode, and in 7 crystals whose lowest mode was at 20i to 73i cm⁻¹, VASP's lay within 9 cm⁻¹ of it."}, "notes": ["Wavevectors q are in the reciprocal axes of the conventional cell. After ≡ comes the shortest equivalent one.", "The vibrations are calculated without spin–orbit coupling, which can shift them with such heavy atoms."], "caution": "The crystal's structure or ground state is in some doubt; see the notes after the results.", "values": {"conductivity_W_per_m_K": null}, "structure": {"cell": {"a": 3.812, "b": 19.267, "c": 6.848}, "sites": [["Bi", "4b", 0.25, 0.1553, 0], ["In", "4b", 0.25, 0.3554, 0.0147], ["S", "4b", 0.25, 0.0829, 0.3372], ["S", "4b", 0.25, 0.2345, 0.6322], ["S", "4b", 0.25, 0.4224, 0.3378]], "relaxed_in": "r²SCAN+rVV10", "starting_structure": "a calculated one from the Alexandria database"}, "ground_state": {"method": "r²SCAN+rVV10", "program": "our DFT code", "energy_above_hull_meV_per_atom": 69, "magnetic_order": "none"}, "notes_on_the_results": {"notes": ["No conductivity was calculated, since the Boltzmann equation needs every phonon to be real.", "There are imaginary modes at 1 of the 6 wavevectors that were calculated. The lowest calculated mode is 13i cm⁻¹ at the zone-boundary point q = (0, 0, 1) ≡ (0, 1, 0). It has 49% of its kinetic energy on Bi, 27% on In and 24% on S, and moves the atoms mostly along c. So the crystal would probably distort at 0 K, unless zero-point motion prevents it. Heat can make such a structure stable, which harmonic phonons can't show.", "The remaining notes are on the crystal's structure and ground state.", "The crystal lies 69 meV per atom above another structure of this formula, one built by analogy with a form of InSbS₃, in space group Pnma.", "Spin–orbit coupling narrows the gap in r²SCAN+rVV10 little, if at all. In our tests on such compounds of Pb, Bi or Po, that gap was typically 20 to 30% narrower than HSE06's, which may itself be too wide."]}, "run_times": {"this_property": ["Our DFT code, r²SCAN+rVV10 single point (10 atoms, 96 k-points): 18 s on 4 vCPUs (AMD EPYC).", "Our DFT code, r²SCAN+rVV10 single point, 81 runs: from 8 s (10 atoms, 96 k-points) to 19 s (20 atoms, 48 k-points) on 16 vCPUs (AMD EPYC), summing to 19 min.", "Our DFT code, r²SCAN DFPT permittivity and Born charges with their ground state (10 atoms, 60 k-points, further k-points of its own for the field's response): 34 s on 16 vCPUs (AMD EPYC).", "phonopy, phonon spectrum and thermal properties from given force constants (10 atoms): 3 s on 4 vCPUs (AMD EPYC).", "phonopy, phonon density of states from given force constants (10 atoms): 2 s on 4 vCPUs (AMD EPYC).", "Together these used 5.1 vCPU-hours."]}}